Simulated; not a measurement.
{"subject": "4H-SiC with P on 0.781% of the Si sites (3.8×10²⁰ cm⁻³)", "series": ["Dopants on 0.781% of the Si sites of 4H-SiC (3.8×10²⁰ cm⁻³)", "P on Si in 4H-SiC"], "host": {"name": "4H-SiC", "space_group": "P6_3mc", "conventional_vectors_ang": {"a": [1.539, -2.665, 0.0], "b": [-3.078, 0.0, 0.0], "c": [0.0, 0.0, -10.077]}, "about": "Its lattice was relaxed beforehand in our DFT code, with r²SCAN.", "conduction_edge_at": "M", "valence_edge_at": "Γ"}, "cell": {"about": "One neutral dopant in a periodic cell with the undoped lattice, so the dopants form an ordered array, all of them substitutional, with no pairs, clusters or compensating defects. It doesn't show whether so much can be dissolved, or how much of it would be active in a real sample. In particular, one neutral dopant can't form a negative DX centre by taking another's electron.", "formula": "Si127C128P", "nearest_dopants_apart_ang": 12.3, "vectors_ang": [[12.311, 0.0, 0.0], [-6.156, 10.662, 0.0], [0.0, 0.0, 20.154]]}, "structure": {"method": "r²SCAN in VASP 6.6.1 (our patched build), on a k-mesh of 3×3×3, through Γ, with our own optimiser. PBEsol first relaxed 12 starts with no symmetry in a cell of 72 atoms: the dopant on each of the 2 distinct sites, and on the best one or two, with its neighbours moved out or in, with a bond broken in either of two ways, and shaken. r²SCAN then relaxed the lowest few there, each with the symmetry that it nearly had, and the best once more with no symmetry and a bond stretched. The lowest, and up to three others that might be lower at this concentration, were then relaxed in this cell. A form with less symmetry is taken only if it's lower by about 0.03 eV. In r²SCAN, a dopant whose valence differs from the replaced atom's began with a moment, and unless one is given lost it, or was lower without it. A hybrid's own relaxation, which wasn't run, might trap a carrier that this leaves free.", "site": "Si 2a, beside 4 C (quasi-cubic)", "point_group": "3m", "keeps_the_site's_symmetry": true, "dopant's_move_ang": 0.0, "bonds_ang": ["C 1.822", "C 1.822", "C 1.822", "C 1.823"], "the_replaced_atom's_bonds_ang": ["C 1.883", "C 1.883", "C 1.883", "C 1.889"], "atoms_near_the_dopant_ang": ["P 0.000 0.000 0.000", "C 0.000 -1.718 -0.606", "C -1.488 0.859 -0.606", "C 1.488 0.859 -0.606", "C 0.000 0.000 1.823", "Si -1.554 -0.897 2.510", "Si -1.530 2.678 0.009", "Si 1.554 -2.664 0.009", "Si 3.085 -0.014 0.009", "Si 1.554 -0.897 2.510", "Si 1.530 2.678 0.009", "Si 0.000 1.794 2.510", "Si -3.085 -0.014 0.009", "Si -1.554 -2.664 0.009", "Si 0.000 -1.769 -2.536", "Si -1.532 0.884 -2.536", "Si 1.532 0.884 -2.536", "C 0.000 0.000 -3.160", "C -1.540 2.667 1.886", "C 1.539 -2.667 1.886", "C 3.080 -1.778 -0.626", "C 3.080 0.001 1.886", "C 1.540 2.667 1.886", "C 0.000 3.556 -0.626", "C -3.080 -1.778 -0.626", "C -3.080 0.001 1.886", "C -1.539 -2.667 1.886"], "other_forms": [{"energy_over_it_eV": 0.04, "site": "Si 2b, beside 4 C (hexagonal)", "point_group": "3m", "keeps_the_site's_symmetry": true, "dopant's_move_ang": 0.0, "bonds_ang": ["C 1.824", "C 1.824", "C 1.824", "C 1.835"]}], "notes": ["Another site or form lies close, and the other methods might prefer it."]}, "lattice_strain": {"method": "r²SCAN in VASP 6.6.1 (our patched build): the doped cell's stress, less the undoped cell's and corrected for the plane waves' cutoff and the forces left on its atoms, over the host's stiffness. This is the strain that would free the cell, to first order, averaged over the dopant's orientations. It includes the free carriers' own effect. The bands below are at the undoped lattice, and the gap's further change is the undoped host's under this strain, in r²SCAN.", "known_error": "Against measured lattices, for 17 dopants in Si, Ge, diamond, GaAs, GaSb and two oxides, the median error in the strain over the dopants' density was 0.25 Å³, or 9%, with every sign right, which passed our check. In those oxides, Nb's in SrTiO₃ was 1% too large, and Sn's in In₂O₃ 37% too small. It has no layered host.", "mean_linear_strain_percent": -0.024, "by_axis_percent": {"across c": -0.024, "along c": -0.025}, "linear_strain_over_the_dopants'_density_ang3": -0.65, "gap's_further_change_eV": 0.0}, "bands": {"method": "Each method is a self-consistent run in VASP 6.6.1 (our patched build) on the structure above, with a Gaussian smearing of 0.08 eV and no spin–orbit coupling. Our own script unfolds its orbitals by projecting them on the host's Bloch states. A doped cell's band edge is where most of the weight of the host's edge state has gone, so the dopant's own states may lie in the gap beyond it. Where the dopant splits degenerate states, an edge or valley is the mean of those that fold onto one k-point of the cell. Changes are from the same cell with no dopant, and an edge's own shift is against the mean potential at the cores of the host's atoms beyond the dopant's neighbours. A share on an atom is that of the weight within all the atoms' spheres. Carriers count as free where over half of their orbital (or 35%, if that gives a whole number of them) lies on the host's few states nearest the edge, or nearly all on its nearest dozen, and the edge itself holds some. Two filled orbitals that share one such state evenly count as one. The plane waves reach 430 eV, with the PAW files C_GW, P_GW and Si_GW. The undoped host's Fermi surface for that many carriers comes from fine k-meshes of its primitive cell, in the same method, at 0 K, and gives the rigid bands' values. The unfolded band's shift and slope at 4 pairs of k-points then give the values with the dopant, and those with the same carriers in a uniform background in its place. Those points lie away from the array's Bragg planes, on HSE06's surface for the nearest of 0.5, 1, 2 or 3 carriers in the cell. An ordered array also slows an orbital just by mixing in the host's states that it folds nearby, as a random alloy wouldn't. So the slope is divided by that which the same mixture of up to 14 of the nearest would have in the rigid bands. The Fermi level and the edges keep the array's repulsion between those states, except among nearly level ones, whose mean is taken. The optical mass is ne²/ε₀ωp², with ωp unscreened, so a measured plasma edge lies lower by about √ε∞. It has no enhancement by phonons. None of these functionals has the carriers' dynamical screening, which narrows a real doped crystal's gap, and only the hybrid has part of their exchange. The array folds host states near the conduction edge onto each other, and the dopant's self-consistent potential mixes them. The scattering potential is the root-mean-square matrix element between those that first become nearly level, about 0.00 eV from the edge and 1.18 Å⁻¹ apart, times the cell's volume. Where a second band is nearly level at the same wavevector, the mean includes the element with it too, which may be zero by symmetry. In the Born approximation the rate of scattering between them goes as its square. It isn't a mobility, and says nothing of scattering between other states. It's left out where the dopant mixes them strongly with further levels.", "known_error": "The masses missed our check against measured plasma energies: for 10 pairs of host and dopant, HSE06's median error was 32%, and the meta-GGAs' 19 to 34%. In HSE06, Mo in In₂O₃ got no mass, and counts as a miss. P in Ge was within 1%, Sn in In₂O₃ about 10% too light, C in GaAs 45% too heavy, and Nb in SrTiO₃ 65% too light. Two labs' masses for Al in ZnO themselves differ by a factor of 1.8. The rise of the absorption edge, or of the Fermi level over the valence edge, missed our check: for 10 donors in oxides and GaN, HSE06's was always above the measured one, by a median of 0.24 eV, or 82%, and the meta-GGAs' by 0.23 to 0.29 eV. It had the right order in 39 of the 41 pairs of one lab's samples that differ by over 0.05 eV. The gap's narrowing by carriers missed our check: for Si in β-Ga₂O₃ and Zn in GaAs, HSE06 gave only about 12% of that inferred from measurements, and the meta-GGAs about 5%. In our tests on F in ZnO and Al in Si, a cutoff of 620 eV with finer grids moved the meta-GGAs' change of gap, Fermi level and mass by at most 1%. For Al in 54 atoms of Si, a finer k-mesh moved HSE06's by 3%, 1% and under 1%. The array's shape matters. For 147 dopants in two shapes of cell, scaled to one concentration, r²SCAN's change of gap differed by a median of 0.012 eV (28% of it), and for one in ten by over 0.04 eV, or more than its own size. Between two shapes of cell, for 120 donors and acceptors in r²SCAN, the dopant's effect on the Fermi level differed by a median of 0.006 eV (2% of its depth), and for one in ten by over 0.04 eV (9%). Its effect on the mass differed by under 4% of the mass for nine in ten.", "r²SCAN, a meta-GGA": {"k_mesh": "3×3×3, through Γ", "spin": "It was run without spin.", "outcome": "Each dopant gives 1 free electron to the host's conduction band, or 3.8×10²⁰ cm⁻³.", "undoped_gap_eV": 2.605, "gap_change_eV": -0.018, "conduction_edge": {"shift_eV": -0.03, "weight_kept_percent": 96, "on_the_dopant_percent": 1.7}, "valence_edge": {"shift_eV": -0.012, "weight_kept_percent": 99, "on_the_dopant_percent": 0.1}, "free_electrons": {"with_the_dopant": {"fermi_level_above_the_conduction_edge_eV": 0.208, "fermi_level_above_the_valence_edge_eV": 2.796, "optical_mass_in_electron_masses": 0.411, "unscreened_plasma_energy_eV": 1.13}, "undoped_in_a_uniform_background": {"gap_change_eV": -0.003, "fermi_level_above_the_conduction_edge_eV": 0.212, "optical_mass_in_electron_masses": 0.406, "unscreened_plasma_energy_eV": 1.13}, "undoped_with_rigid_bands": {"fermi_level_above_the_conduction_edge_eV": 0.212, "optical_mass_in_electron_masses": 0.406, "optical_mass_by_axis": {"across c": 0.388, "along c": 0.446}, "unscreened_plasma_energy_eV": 1.13, "states_at_the_fermi_level_per_eV_cm3": 4e+21}, "rigid_bands'_change_with_spin_orbit_coupling": {"fermi_level's_depth_eV": 0.0, "optical_mass_percent": 0}}, "band_at_the_fermi_surface": {"slope_over_the_undoped_band's": 0.99, "at_each_pair_of_k_points": [1.02, 1.01, 0.95, 0.99], "with_only_the_seven_nearest_put_down_to_the_array": 0.99, "with_the_array's_own_slowing": 0.97, "weight_kept_percent": 87, "on_the_dopant_percent": 2.2, "mostly_in_its_shell": "p", "on_the_replaced_atom_when_undoped_percent": 0.5}, "scattering_potential_for_electrons_eV_ang3": 19.0}, "TASK, a meta-GGA made for band gaps": {"k_mesh": "3×3×3, through Γ", "spin": "It was run without spin.", "outcome": "Each dopant gives 1 free electron to the host's conduction band, or 3.8×10²⁰ cm⁻³.", "undoped_gap_eV": 2.955, "gap_change_eV": -0.026, "conduction_edge": {"shift_eV": -0.038, "weight_kept_percent": 96, "on_the_dopant_percent": 1.8}, "valence_edge": {"shift_eV": -0.012, "weight_kept_percent": 99, "on_the_dopant_percent": 0.1}, "free_electrons": {"with_the_dopant": {"fermi_level_above_the_conduction_edge_eV": 0.242, "fermi_level_above_the_valence_edge_eV": 3.171, "optical_mass_in_electron_masses": 0.388, "unscreened_plasma_energy_eV": 1.16}, "undoped_in_a_uniform_background": {"gap_change_eV": -0.01, "fermi_level_above_the_conduction_edge_eV": 0.246, "optical_mass_in_electron_masses": 0.389, "unscreened_plasma_energy_eV": 1.16}, "undoped_with_rigid_bands": {"fermi_level_above_the_conduction_edge_eV": 0.245, "optical_mass_in_electron_masses": 0.39, "optical_mass_by_axis": {"across c": 0.384, "along c": 0.402}, "unscreened_plasma_energy_eV": 1.16, "states_at_the_fermi_level_per_eV_cm3": 3e+21}}, "band_at_the_fermi_surface": {"slope_over_the_undoped_band's": 1.0, "at_each_pair_of_k_points": [1.05, 1.03, 0.96, 0.99], "with_only_the_seven_nearest_put_down_to_the_array": 1.0, "with_the_array's_own_slowing": 0.99, "weight_kept_percent": 89, "on_the_dopant_percent": 2.2, "mostly_in_its_shell": "p", "on_the_replaced_atom_when_undoped_percent": 0.4}, "scattering_potential_for_electrons_eV_ang3": 22.0}, "LAK, a meta-GGA made for gaps and bonding": {"k_mesh": "3×3×3, through Γ", "spin": "It was run without spin.", "outcome": "Each dopant gives 1 free electron to the host's conduction band, or 3.8×10²⁰ cm⁻³.", "undoped_gap_eV": 3.008, "gap_change_eV": -0.027, "conduction_edge": {"shift_eV": -0.038, "weight_kept_percent": 94, "on_the_dopant_percent": 2.0}, "valence_edge": {"shift_eV": -0.012, "weight_kept_percent": 99, "on_the_dopant_percent": 0.1}, "free_electrons": {"with_the_dopant": {"fermi_level_above_the_conduction_edge_eV": 0.203, "fermi_level_above_the_valence_edge_eV": 3.184, "optical_mass_in_electron_masses": 0.424, "unscreened_plasma_energy_eV": 1.11}, "undoped_in_a_uniform_background": {"gap_change_eV": -0.009, "fermi_level_above_the_conduction_edge_eV": 0.207, "optical_mass_in_electron_masses": 0.42, "unscreened_plasma_energy_eV": 1.11}, "undoped_with_rigid_bands": {"fermi_level_above_the_conduction_edge_eV": 0.207, "optical_mass_in_electron_masses": 0.421, "optical_mass_by_axis": {"across c": 0.405, "along c": 0.457}, "unscreened_plasma_energy_eV": 1.11, "states_at_the_fermi_level_per_eV_cm3": 4e+21}}, "band_at_the_fermi_surface": {"slope_over_the_undoped_band's": 0.99, "at_each_pair_of_k_points": [1.04, 1.02, 0.95, 0.99], "with_only_the_seven_nearest_put_down_to_the_array": 0.99, "with_the_array's_own_slowing": 0.96, "weight_kept_percent": 82, "on_the_dopant_percent": 2.7, "mostly_in_its_shell": "p", "on_the_replaced_atom_when_undoped_percent": 0.5}, "scattering_potential_for_electrons_eV_ang3": 21.0}, "no_result": {"HSE06": "It wasn't run in this cell."}, "agreement": "The methods agree on the number of free carriers. At the undoped lattice the gap narrows in r²SCAN, TASK and LAK. Against the rigid bands', the optical mass changes by no more than 8% in r²SCAN, TASK and LAK."}, "run_times": ["PBEsol relaxation of a doped cell in VASP, 12 runs (72 atoms): 176 to 496 s each on 8 vCPUs (AMD EPYC, Intel Xeon).", "r²SCAN relaxation of a doped cell in VASP, 6 runs (72 to 256 atoms): 605 to 7,872 s each on 32 vCPUs (AMD EPYC, Intel Xeon).", "r²SCAN bands of the doped cell in VASP (256 atoms): 2,815 s on 32 vCPUs (AMD EPYC).", "r²SCAN bands of the undoped cell in VASP (256 atoms): 3,267 s on 32 vCPUs (Intel Xeon).", "r²SCAN bands of the undoped cell with carriers in a uniform background in VASP (256 atoms): 6,161 s on 32 vCPUs (AMD EPYC).", "TASK bands of the doped cell in VASP (256 atoms): 3,466 s on 32 vCPUs (AMD EPYC).", "TASK bands of the undoped cell in VASP (256 atoms): 3,277 s on 32 vCPUs (AMD EPYC).", "TASK bands of the undoped cell with carriers in a uniform background in VASP (256 atoms): 3,029 s on 32 vCPUs (AMD EPYC).", "LAK bands of the doped cell in VASP (256 atoms): 5,549 s on 32 vCPUs (AMD EPYC).", "LAK bands of the undoped cell in VASP (256 atoms): 4,668 s on 32 vCPUs (Intel Xeon).", "LAK bands of the undoped cell with carriers in a uniform background in VASP (256 atoms): 2,923 s on 32 vCPUs (AMD EPYC).", "r²SCAN stress of the doped cell in VASP (256 atoms): 6,207 s on 32 vCPUs (AMD EPYC).", "r²SCAN stress of the undoped cell in VASP (256 atoms): 3,316 s on 32 vCPUs (AMD EPYC)."]}